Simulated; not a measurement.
{"material": "MoTeS on ZrSSe", "family": "stacked monolayers of transition-metal dichalcogenides", "design": {"first": "ZrSSe", "second": "MoTeS"}, "what": "The band offsets of one monolayer on another. The barrier for an electron is the second sheet's conduction edge less the first's, and for a hole the first's valence edge less the second's. Where a sheet's two faces are of different elements, the one named last faces the other sheet. A polar sheet's free structure may be given either way up. No sheet's stability was tested. Structures are Cartesian, in Å.", "method": "Each free sheet is relaxed in r²SCAN+rVV10 within its structure type, after a rough relaxation in PBEsol. Its band edges against the vacuum are HSE06's, with r²SCAN's shift by spin–orbit coupling. A slightly strained common cell, relaxed in r²SCAN+rVV10, adds the dipole that joining makes. It stands for a twisted or incommensurate stack, on which the spacing and binding depend. The sheets' mixing of states and screening of each other are left out, as are excitons, and an alloy is one ordered cell. All is in VASP, without spin polarisation.", "check_against_measurements": {"summary": "Five measured barriers for electrons, all between dichalcogenides of Mo, W or Pt, were missed by 0.07 eV on average, and the difference between two that share a sheet by 0.13 eV, against 0.29 for predicting no change. Three are differences of excitons' energies that neglect their binding, so are probably too small (Baranowski 2017, Catanzaro 2023, Zhao 2024), one is converted from a valence offset (Li 2021, with Goryca 2019's gaps), and the only one from tunnelling spectra was missed by 0.26 eV (Zhang 2025). No polar sheet, no sheet of Zr, Hf or Pd, and no gap or binding energy was checked.", "properties": {"barrier for electrons": {"bar": "missed, with only five measured junctions and four independent changes, where it asks for six of each (their error in a change was 0.13 eV, against 0.29 for predicting none)", "least_change_taken_as_resolved": "0.3 eV"}}, "failed": {"barrier for holes": "an error in a change of 1.12 eV, against a bar of 0.35 and 1.07 for predicting no change, mostly through three doubtful measurements among nine"}}, "caution": "Some of these results are doubtful; see the notes after them.", "first": {"name": "ZrSSe", "formula": "ZrSeS", "structure_type": "octahedra, like CdI₂", "edges_against_the_facing_vacuum_eV": {"r2SCAN": {"valence": -6.253, "conduction": -5.174}, "HSE06": {"valence": -6.505, "conduction": -5.016}, "HSE06_with_spin_orbit_shift": {"valence": -6.389, "conduction": -5.012}}, "edges_in_this_cell's_zone": ["Γ", "M"], "gap_eV": 1.376, "least_direct_gap_eV": 1.981, "vacuum_rise_from_far_to_facing_side_eV": 0.084, "before_relaxing": {"symbols": ["S", "Zr", "Se"], "cell": [[3.6751, 0.0, 0.0], [-1.83755, 3.18273, 0.0], [0.0, 0.0, 17.151943]], "positions": [[-0.0, 2.12182, 7.0], [0.0, 0.0, 8.450097], [1.83755, 1.06091, 10.151943]]}, "relaxed": {"symbols": ["S", "Zr", "Se"], "cell": [[3.73564, 0.0, 0.0], [-1.86782, 3.235159, 0.0], [0.0, 0.0, 17.006284]], "positions": [[-0.0, 2.156773, 7.0], [-0.0, 0.0, 8.38677], [1.86782, 1.078386, 10.006284]]}}, "second": {"name": "MoTeS", "formula": "MoTeS", "structure_type": "trigonal prisms, like MoS₂", "edges_against_the_facing_vacuum_eV": {"r2SCAN": {"valence": -6.036, "conduction": -4.918}, "HSE06": {"valence": -6.316, "conduction": -4.807}, "HSE06_with_spin_orbit_shift": {"valence": -6.302, "conduction": -4.812}}, "edges_in_this_cell's_zone": ["0.06 Å⁻¹ from Γ", "K"], "gap_eV": 1.49, "least_direct_gap_eV": 1.747, "vacuum_rise_from_far_to_facing_side_eV": 1.564, "before_relaxing": {"symbols": ["S", "Mo", "Te"], "cell": [[3.1571, 0.0, 0.0], [-1.57855, 2.734129, 0.0], [0.0, 0.0, 17.622371]], "positions": [[-0.0, 1.822753, 7.0], [0.0, 0.0, 8.576602], [-0.0, 1.822753, 10.622371]]}, "relaxed": {"symbols": ["S", "Mo", "Te"], "cell": [[3.353592, 0.0, 0.0], [-1.676796, 2.904296, 0.0], [0.0, 0.0, 17.358721]], "positions": [[-0.0, 1.936197, 7.0], [-0.0, 0.0, 8.468787], [-0.0, 1.936197, 10.358721]]}}, "alignment": "type II, with electrons in ZrSSe and holes in MoTeS, 1.30 eV apart", "barriers_from_first_into_second_eV": {"electron": 0.194, "hole": -0.08}, "stack": {"principal_strains": [[0.009, 0.009], [-0.0088, -0.0088]], "spacing_A": 3.347, "rigid_binding_meV_per_A2": 15.69, "rise_of_second_sheet_by_the_dipole_eV": -0.006, "before_relaxing": {"symbols": ["S", "Zr", "Se", "S", "Zr", "Se", "S", "Zr", "Se", "S", "Zr", "Se", "S", "Zr", "Se", "S", "Zr", "Se", "S", "Zr", "Se", "S", "Mo", "Te", "S", "Mo", "Te", "S", "Mo", "Te", "S", "Mo", "Te", "S", "Mo", "Te", "S", "Mo", "Te", "S", "Mo", "Te", "S", "Mo", "Te", "S", "Mo", "Te"], "cell": [[9.972569, 0.0, 0.0], [-4.986285, 8.636498, 0.0], [0.0, 0.0, 23.704005]], "positions": [[4.273958, 0.822524, 7.0], [6.410937, 1.233785, 8.38677], [4.986285, 2.878833, 10.006284], [3.561631, 4.52388, 7.0], [5.698611, 4.935142, 8.38677], [4.273958, 6.580189, 10.006284], [0.712326, 2.056309, 7.0], [2.849305, 2.467571, 8.38677], [1.424653, 4.112618, 10.006284], [2.849305, 8.225236, 7.0], [0.0, 0.0, 8.38677], [8.547916, 1.645047, 10.006284], [-0.0, 5.757665, 7.0], [2.136979, 6.168927, 8.38677], [0.712326, 7.813974, 10.006284], [7.123263, 3.290094, 7.0], [-0.712326, 3.701356, 8.38677], [-2.136979, 5.346404, 10.006284], [-3.561632, 6.991451, 7.0], [-1.424653, 7.402713, 8.38677], [2.136979, 0.411262, 10.006284], [-1.352095, 4.968055, 13.345284], [-3.01419, 5.927665, 14.814071], [-1.352095, 4.968055, 16.704005], [1.972094, 4.968055, 13.345284], [0.31, 5.927665, 14.814071], [1.972094, 4.968055, 16.704005], [5.296284, 4.968055, 13.345284], [3.634189, 5.927665, 14.814071], [5.296284, 4.968055, 16.704005], [0.31, 2.089222, 13.345284], [-1.352095, 3.048833, 14.814071], [0.31, 2.089222, 16.704005], [3.634189, 2.089222, 13.345284], [1.972095, 3.048833, 14.814071], [3.634189, 2.089222, 16.704005], [6.958379, 2.089222, 13.345284], [5.296284, 3.048833, 14.814071], [6.958379, 2.089222, 16.704005], [-3.01419, 7.846887, 13.345284], [0.31, 0.17, 14.814071], [-3.01419, 7.846887, 16.704005], [0.309999, 7.846887, 13.345284], [3.63419, 0.17, 14.814071], [0.309999, 7.846887, 16.704005], [3.634189, 7.846887, 13.345284], [6.958379, 0.17, 14.814071], [3.634189, 7.846887, 16.704005]]}, "relaxed": {"symbols": ["S", "Zr", "Se", "S", "Zr", "Se", "S", "Zr", "Se", "S", "Zr", "Se", "S", "Zr", "Se", "S", "Zr", "Se", "S", "Zr", "Se", "S", "Mo", "Te", "S", "Mo", "Te", "S", "Mo", "Te", "S", "Mo", "Te", "S", "Mo", "Te", "S", "Mo", "Te", "S", "Mo", "Te", "S", "Mo", "Te", "S", "Mo", "Te"], "cell": [[9.972569, 0.0, 0.0], [-4.986285, 8.636498, 0.0], [0.0, 0.0, 23.706919]], "positions": [[4.272453, 0.824105, 7.000966], [6.410474, 1.234418, 8.375318], [4.989058, 2.880025, 9.981833], [3.562961, 4.524814, 7.000587], [5.699113, 4.934669, 8.373947], [4.274882, 6.578105, 9.981424], [0.712672, 2.055471, 7.000111], [2.849222, 2.468335, 8.375148], [1.421442, 4.107888, 9.977153], [2.851464, 8.226657, 7.000541], [0.00028, 0.000249, 8.376536], [8.549349, 1.644187, 9.983571], [-9.7e-05, 5.75698, 7.0], [2.138371, 6.169941, 8.374973], [0.716842, 7.813494, 9.968409], [7.123616, 3.287834, 7.000525], [-0.711579, 3.70044, 8.375754], [-2.141788, 5.349759, 9.974836], [-3.56241, 6.992233, 7.000473], [-1.425353, 7.402404, 8.375364], [2.137643, 0.416178, 9.980209], [-1.347615, 4.965262, 13.330532], [-3.013886, 5.925531, 14.802854], [-1.352348, 4.967447, 16.706169], [1.975743, 4.97241, 13.328209], [0.311048, 5.927235, 14.805965], [1.972387, 4.968014, 16.705951], [5.297074, 4.966922, 13.319764], [3.636123, 5.929441, 14.802252], [5.296072, 4.967904, 16.705161], [0.3121, 2.089535, 13.318869], [-1.351601, 3.046696, 14.801407], [0.309844, 2.089024, 16.704291], [3.63191, 2.088235, 13.321635], [1.971962, 3.049365, 14.801323], [3.633589, 2.089483, 16.705194], [6.955408, 2.089892, 13.321033], [5.295155, 3.0487, 14.801358], [6.958023, 2.089334, 16.704993], [-3.015265, 7.840836, 13.324826], [0.309867, 0.170244, 14.799986], [-3.014998, 7.84676, 16.705246], [0.305712, 7.847085, 13.337433], [3.631178, 0.170329, 14.803932], [0.30958, 7.847216, 16.706919], [3.631537, 7.849707, 13.32247], [6.957995, 0.17139, 14.803135], [3.634186, 7.847274, 16.704891]]}}, "notes_on_the_results": {"warnings": ["One barrier is too near zero for this method to settle the type of alignment."]}, "run_times": ["r²SCAN+rVV10 relaxation of a free sheet in VASP, on 9×9 k-points (3 atoms): 398 s on 16 vCPUs (AMD EPYC).", "r²SCAN and HSE06 bands of a free sheet in VASP, on 12×12 k-points (3 atoms): 125 s on 16 vCPUs (Intel Xeon).", "r²SCAN bands of a free sheet with spin–orbit coupling in VASP, on 24×24 k-points (3 atoms): 272 s on 16 vCPUs (AMD EPYC).", "r²SCAN+rVV10 relaxation of a free sheet in VASP, on 10×10 k-points (3 atoms): 472 s on 16 vCPUs (Intel Xeon).", "r²SCAN and HSE06 bands of a free sheet in VASP, on 18×18 k-points (3 atoms): 262 s on 16 vCPUs (Intel Xeon).", "r²SCAN bands of a free sheet with spin–orbit coupling in VASP, on 36×36 k-points (3 atoms): 470 s on 16 vCPUs (Intel Xeon).", "r²SCAN+rVV10 search for the stack's spacing in VASP, on 3×3 k-points (48 atoms): 1,394 s on 16 vCPUs (AMD EPYC).", "r²SCAN+rVV10 relaxation of the stack in VASP, on 3×3 k-points (48 atoms): 2,029 s on 16 vCPUs (Intel Xeon).", "r²SCAN+rVV10 energy and dipole of the stack in VASP, on 3×3 k-points (48 atoms): 1,702 s on 16 vCPUs (Intel Xeon).", "r²SCAN+rVV10 energy and dipole of the stack's lower sheet in VASP, on 3×3 k-points (21 atoms): 405 s on 16 vCPUs (Intel Xeon).", "r²SCAN+rVV10 energy and dipole of the stack's upper sheet in VASP, on 3×3 k-points (27 atoms): 886 s on 16 vCPUs (AMD EPYC)."]}